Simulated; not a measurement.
{"formula": "K2BiInBr6", "space_group": "R3", "property": "refractive index and optical absorption", "method": {"name": "r²SCAN+rVV10 by independent particles, moved to HSE06's gap, without excitons, local fields, phonons or spin–orbit coupling", "program": "dft", "known_error": "In our test on PbTe, whose gap spin–orbit coupling nearly closes, this method falsely made it a solar cell of 28% efficiency."}, "notes": ["If p, d or f levels of Bi form a band edge, spin–orbit coupling mixes them, which can shrink the spread between polarisations.", "The onsets share the error of HSE06's gap. In our tests on 56 compounds of Tl, Pb or Bi, HSE06 without spin–orbit coupling missed the measured gap by 0.5 eV on average, and was usually too wide.", "The remaining notes are on the crystal's structure and ground state.", "Without spin–orbit coupling, the gap in r²SCAN+rVV10 of a compound of Pb, Bi or Po can be far wider than the real one, as it is in PbTe and Bi₂Te₃.", "With spin–orbit coupling a gap in r²SCAN+rVV10 is usually too narrow, so it needn't be nearer the real one than the gap without."], "caution": "Some of these results are doubtful; see the notes after them.", "values": {"refractive_index_at_long_wavelengths": 2.11, "electronic_permittivity": 4.45, "refractive_index_at_589_nm": 2.41, "refractive_index_at_589_nm_by_polarisation": {"across c": 2.43, "along c": 2.37}, "birefringence_at_long_wavelengths": 0.008, "birefringence_at_589_nm": 0.052, "abbe_number": null, "onset_of_direct_absorption_at_1_per_μm_eV": 2.23, "onset_above_band_gap_eV": 0.02, "onset_of_direct_absorption_at_10_per_μm_eV": 2.7, "direct_absorption_at_589_nm_per_μm": 0, "efficiency_of_an_ideal_solar_cell_0.5_μm_thick_by_direct_absorption_percent": 17.5}, "structure": {"cell": {"a": 8.025, "c": 20.259}, "sites": [["K", "3a", 0, 0, 0], ["K", "3a", 0, 0, 0.4886], ["Bi", "3a", 0, 0, 0.6995], ["In", "3a", 0, 0, 0.2068], ["Br", "9b", 0.0086, 0.3946, 0.4423], ["Br", "9b", 0.0653, 0.6941, 0.2791]], "relaxed_in": "r²SCAN+rVV10", "starting_structure": "a calculated one from the Alexandria database"}, "ground_state": {"method": "r²SCAN+rVV10", "program": "dft", "energy_above_hull_meV_per_atom": 71, "magnetic_order": "none"}, "notes_on_the_results": {"notes": ["Spin–orbit coupling takes much of HSE06's gap, so this spectrum, which lacks it, may be far from the real one.", "Every transition is moved up by 0.32 eV, which makes the least direct gap 2.21 eV, as in HSE06. That is also its band gap.", "The transition across r²SCAN+rVV10's least direct gap, at Γ, is allowed: its Kane energy 2|p|²/m is 3.90 eV, as a mean over polarisations (5.9 across c and 0.00 along c). That is summed over the 2 transitions within about 0.03 eV of the lowest.", "Some polarisation reaches 1 per μm at 2.22 eV, and at 2.37 eV all of them do, a spread of 0.15 eV. By axis, it is first reached at 2.22 eV across c and 2.37 eV along c.", "Up to 9 eV, the mean ε₂, smoothed by 0.1 eV, has peaks of 5.8 at 3.2 eV, 6.5 at 5.1 eV and 2.2 at 6.9 eV.", "The mean index rises by 0.3423 from 656 to 486 nm, for an Abbe number of 4.1, which doesn't count, since the crystal absorbs at or near those wavelengths.", "Sunlight (AM1.5G) offers 10.4 mA/cm² above the band gap of 2.21 eV, of which a film 500 nm thick on a mirror, with no reflection at its front, absorbs 9.9. With only the radiative loss of a perfect absorber with that gap, a film's efficiency would be 17.5%.", "Spin–orbit coupling, which is left out, narrows the least direct gap by 1.06 eV, and may move the onsets by as much. The absorption at 589 nm could then be much stronger. A solar cell's efficiency could be far from this one."]}, "run_times": {"this_property": ["HSE06 single point with band energies (10 atoms, 3×3×3 k-mesh, bands at 1 k-point): 23 s on 16 vCPUs (Intel Xeon).", "r²SCAN+rVV10 single point with independent-particle optics (10 atoms, 4×4×4 k-mesh, 108 bands, k·p interpolation between the k-points): 83 s on 4 vCPUs (Intel Xeon).", "r²SCAN+rVV10 single point with independent-particle optics (10 atoms, 4×4×4 k-mesh, 1 k-point for the optics, 22 empty bands): 62 s on 4 vCPUs (Intel Xeon).", "Together these used 16 vCPU-minutes."]}}